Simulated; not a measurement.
{"formula": "LaAlO3", "space_group": "Cmcm", "property": "band gap under pressure", "method": {"name": "r²SCAN, from cells of slightly less and more volume with the shape and atoms relaxed, at 0 K", "program": "dft", "known_error": "In our tests of r²SCAN on nine mostly stiff crystals without moments, the gap's dE/d ln V was on average 1.0 eV from the measured one and its dE/dP 7 meV per GPa, though a soft crystal's error per GPa can be many times that."}, "notes": ["The remaining notes are on the crystal's structure and ground state.", "The gap in r²SCAN is typically 20 to 30% too narrow, by our tests."], "caution": "Some of these results are doubtful; see the notes after them.", "structure": {"cell": {"a": 12.304, "b": 7.095, "c": 10.177}, "sites": [["La", "4a", 0, 0, 0], ["La", "8e", 0.3292, 0, 0], ["Al", "4c", 0, 0.406, 0.25], ["Al", "8g", 0.1289, 0.7944, 0.25], ["O", "4c", 0, 0.9042, 0.25], ["O", "8f", 0, 0.3118, 0.0911], ["O", "8g", 0.1191, 0.5458, 0.25], ["O", "16h", 0.1773, 0.1565, 0.5936]], "relaxed_in": "r²SCAN", "starting_structure": "a calculated one from the Alexandria database"}, "values": {"gap_slope_with_pressure_meV_per_GPa": null, "gap_slope_with_log_volume_eV": null, "least_direct_gap_slope_with_log_volume_eV": -3.12, "hydrostatic_bulk_modulus_GPa": 117}, "measured": ["Measured on LaAlO3 (rhombohedral perovskite, R-3c): bulk modulus 177 GPa (XRD).", "Measured on LaAlO3 (R-3c): bulk modulus 190 GPa."], "ground_state": {"method": "r²SCAN", "program": "dft", "energy_above_hull_meV_per_atom": 50, "band_gap_eV": 5.01, "magnetic_order": "none"}, "notes_on_the_results": {"notes": ["With 2% less and more volume (steps of 0.02 in ln V), and the shape and atoms relaxed, the pressure changes by +2.43 and −2.24 GPa, which is a bulk modulus of 117 GPa. Each 1% of volume changes a by 0.45%, b by 0.42% and c by 0.13%.", "The r²SCAN gap changes by +59 meV when squeezed and by −73 meV when stretched. Those make no single slope, as the top of the valence bands moves to another k-point when stretched. The squeezed side alone gives a dE/d ln V of −2.95 eV and the stretched side −3.63, and neither counts as a result.", "The least direct gap changes by +59 meV when squeezed and by −66 meV when stretched, so its dE/d ln V is −3.12 eV and its dE/dP is 26.7 meV per GPa.", "The remaining notes are on the crystal's structure and ground state.", "The crystal lies 50 meV per atom above another structure of this formula, a measured one (COD 1521190) in space group R-3c."]}, "run_times": {"this_property": ["r²SCAN relaxation in a fixed cell, 6 runs (30 atoms, 108 k-points): from 17 s (3 steps) to 35 s (5 steps) on 16 vCPUs, summing to 2.5 min.", "r²SCAN single point with band energies, 3 runs (30 atoms, 24 k-points, bands at 28 k-points): 11 to 12 s each on 16 vCPUs (AMD EPYC), summing to 34 s.", "Together these used 50 vCPU-minutes."]}}